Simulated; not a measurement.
{"material": "amorphous SiO₂/largely crystalline HfO₂ with an oxide layer of 50% Ba and 50% Mg", "family": "dipole layers between amorphous silica and largely crystalline hafnia", "design": {"dopant": "Ba", "codopant": "Mg", "share": 50}, "added_cations_1e14_per_cm2": {"Ba": 3.63, "Mg": 3.63}, "method": "Learned potentials made this structure. NEP89 quenched the two films, and PET-MAD relaxed them, and then, with every mass set to 25 u, melted the middle of the stack at 5000 K, held it at 3200 K for 4.5 ps, cooled it to 1400 K in 9 ps and then to 100 K, and relaxed it. r²SCAN at 500 eV (PAW, Γ point, dipole correction) then relaxed it for up to 12 steps, towards 0.12 eV/Å. Atoms tagged 0 stayed where the potentials put them, and those tagged 2 moved as one body. The undoped stacks' and crystalline oxides' values were calculated beforehand in the DFT code, with the same PAW files. A threshold shift is the vacuum step of a blank, which is the same stack with a layer of HfO₂, less this stack's.", "check_against_measurements": "This method missed its check: for six elements, differences between mean shifts were 0.32 V off, where 0.25 was allowed and predicting no change gives 0.44. That supports a large change's direction, and not its size. The other quantities are unchecked. No measured shift was compared for Ba.", "limits": "There is no silicon channel, gate metal or fixed charge, and the layer was put at the interface by hand. The potentials have no explicit long-range electrostatics. PET-MAD's energies favour large dipoles more than r²SCAN's do, so it probably exaggerates differences between layers. The slab's free faces can set its gap. The melt's height is fixed by an assumed volume for each oxide, which the added thickness mostly repeats.", "note": "This is one small glass. Its step scatters from glass to glass by 0.6 to 1.2 V, depending on the layer, so only the mean of many is a prediction. A state's shares are as the DFT code divides it among the atoms, and another division would give other shares.", "zero_of_the_shifts": "The blank only adds HfO₂ to HfO₂, which should shift nothing, yet its vacuum step lies 0.26 ± 0.05 V from that of the stack with no layer, for an unknown cause. So the zero of these shifts is unsure by about that much, and those from the blank were mostly more negative than the measured ones.", "threshold_shift_of_all_cells_V": {"mean": -0.983, "standard_error": 0.074, "cells": 128, "mean_from_the_stack_with_no_layer": -0.718}, "r2SCAN": {"vacuum_step_hafnia_less_silica_eV": -1.525, "slab_gap_eV": 3.723, "highest_filled_state_shares": {"Si": 0.03, "O": 0.95, "Hf": 0.0, "Ba": 0.02, "Mg": 0.0}, "lowest_empty_state_shares": {"Si": 0.0, "O": 0.42, "Hf": 0.58, "Ba": 0.0, "Mg": 0.0}, "threshold_shift_V": 0.045, "largest_force_left_eV_per_angstrom": 0.095, "dopants": {"Ba": {"effective_coordination_number": 5.19, "oxygen_bond_angstrom": 2.673, "share_of_its_oxygens_on_Si": 0.67, "share_of_its_oxygens_on_Hf": 0.58}, "Mg": {"effective_coordination_number": 4.03, "oxygen_bond_angstrom": 1.981, "share_of_its_oxygens_on_Si": 0.6, "share_of_its_oxygens_on_Hf": 0.6}}, "Si_O_Si_bridges": 39, "oxygens_on_one_Si": 18, "O_O_bonds": 0}, "structure_from_the_learned_potentials": {"cell_angstrom": [10.5, 10.5, 29.0], "elements": "Si O Si O O O O O O Si O O Si O O O Si O O O Si O O O Si O O O O O Si O Si Si Si Si Si Si O O O O O Si Si O O O Si O O Si O Si Si O O Si O Si O O O O Si O O O O O Si O O Hf O O O O O O O O Hf Hf O Hf O O Hf O O O O O O O O O Hf Hf Hf Hf Hf Hf Hf O Hf O O O O O Hf Hf Hf Hf O O O Hf O O O Hf O O O Hf O O O O O Hf Hf O O O O Hf O Hf O O Ba Ba O O O Mg Mg O Mg O Ba O Ba O Mg O", "tags": "0010100110000100011111110000010100001110001101101101011001100100011011102112212211121121212121122212121112211112112122112222112222121221121212211111111111111111", "positions_angstrom": [[4.132, 8.754, 5.956], [2.688, 8.373, 5.254], [1.68, 6.978, 15.22], [7.721, 10.191, 6.317], [9.688, 5.435, 10.849], [3.812, 10.216, 6.564], [1.936, 1.716, 6.074], [5.961, 4.495, 10.766], [4.131, 10.167, 10.968], [5.612, 3.394, 6.668], [0.353, 2.418, 8.164], [10.269, 0.332, 6.67], [8.254, 7.881, 8.491], [9.406, 2.851, 10.344], [8.756, 3.938, 7.926], [3.432, 5.638, 8.374], [9.342, 2.672, 8.758], [1.292, 9.933, 15.698], [3.182, 4.939, 12.391], [5.678, 5.838, 13.62], [0.706, 8.513, 12.696], [4.657, 7.658, 11.813], [6.794, 10.456, 11.887], [1.927, 5.974, 10.231], [0.407, 1.832, 6.626], [3.043, 1.366, 8.344], [9.001, 9.326, 8.474], [4.945, 4.82, 6.244], [0.233, 7.231, 5.575], [1.81, 5.376, 15.007], [9.237, 6.753, 6.014], [3.22, 8.163, 9.67], [8.638, 3.799, 6.299], [2.546, 6.866, 8.999], [3.883, 5.871, 6.819], [1.753, 7.31, 6.101], [8.962, 6.826, 11.255], [6.448, 10.468, 13.547], [5.426, 1.938, 10.586], [9.83, 2.774, 5.798], [2.514, 5.866, 5.924], [5.71, 3.415, 8.272], [3.527, 3.652, 10.122], [0.008, 10.309, 14.827], [7.04, 8.724, 6.098], [0.196, 9.97, 13.222], [0.767, 7.556, 13.99], [8.46, 1.379, 8.28], [2.502, 4.618, 10.98], [5.035, 0.852, 13.145], [4.424, 7.41, 6.844], [7.854, 6.256, 16.787], [5.634, 8.903, 5.294], [3.592, 8.602, 11.186], [10.034, 3.959, 11.428], [9.16, 6.843, 7.637], [8.917, 5.226, 5.586], [5.17, 3.433, 9.864], [8.084, 7.357, 9.974], [3.354, 1.25, 6.775], [6.888, 8.104, 7.62], [6.237, 6.323, 17.036], [7.098, 3.296, 6.002], [4.581, 2.198, 6.264], [8.854, 0.055, 7.43], [6.402, 9.011, 14.189], [6.656, 10.451, 17.274], [1.863, 7.658, 7.721], [9.966, 1.308, 15.088], [2.13, 8.786, 11.944], [5.325, 0.626, 11.521], [8.114, 7.74, 5.351], [9.11, 1.597, 23.692], [8.251, 3.355, 18.882], [0.02, 7.572, 19.197], [6.301, 1.595, 23.742], [9.111, 5.1, 23.689], [0.727, 4.891, 18.085], [1.371, 3.346, 21.93], [3.866, 8.596, 23.693], [5.172, 5.206, 19.744], [10.235, 2.437, 19.429], [4.456, 7.047, 19.782], [10.405, 10.344, 23.318], [8.208, 6.114, 15.248], [4.748, 2.978, 19.845], [3.861, 1.602, 23.688], [2.348, 5.247, 20.097], [7.738, 1.597, 22.219], [2.782, 1.791, 20.108], [3.902, 6.845, 21.733], [7.795, 8.582, 20.101], [9.117, 8.598, 23.692], [8.05, 5.072, 20.151], [7.885, 1.441, 20.009], [3.858, 5.1, 23.693], [6.3, 5.095, 23.743], [3.896, 3.353, 21.733], [8.262, 0.687, 16.259], [5.155, 6.846, 23.319], [10.032, 0.493, 19.74], [2.49, 5.098, 22.217], [1.577, 3.26, 18.859], [1.62, 6.512, 18.651], [8.723, 6.875, 19.499], [6.621, 3.347, 21.929], [10.408, 6.846, 23.314], [8.537, 5.122, 17.744], [9.091, 10.295, 18.193], [1.259, 10.456, 18.979], [2.753, 8.328, 20.012], [9.147, 3.345, 21.735], [4.952, 4.833, 17.518], [3.814, 5.511, 14.201], [7.738, 5.097, 22.218], [6.805, 10.267, 19.197], [9.15, 10.345, 21.735], [1.051, 5.097, 23.74], [1.161, 3.686, 11.222], [3.404, 10.31, 19.484], [1.051, 1.595, 23.746], [6.307, 8.598, 23.744], [6.624, 10.346, 21.926], [5.15, 3.347, 23.316], [8.488, 2.455, 17.12], [5.236, 8.858, 19.302], [6.626, 6.848, 21.932], [5.158, 10.345, 23.317], [1.374, 10.347, 21.93], [3.901, 10.343, 21.736], [8.397, 7.594, 17.566], [9.151, 6.848, 21.732], [5.238, 1.022, 19.682], [2.493, 8.598, 22.219], [2.487, 1.597, 22.219], [1.422, 2.422, 17.173], [6.256, 3.384, 18.432], [1.377, 6.848, 21.924], [3.611, 3.513, 18.347], [10.401, 3.345, 23.319], [3.575, 10.478, 17.604], [7.742, 8.597, 22.22], [1.057, 8.595, 23.742], [9.267, 9.466, 15.545], [6.984, 3.533, 13.306], [4.831, 8.759, 16.349], [7.793, 6.617, 12.31], [3.647, 6.531, 17.976], [7.236, 1.013, 14.502], [10.082, 8.636, 17.194], [5.897, 6.232, 11.652], [9.464, 3.695, 12.87], [1.843, 0.586, 17.076], [4.514, 4.362, 15.658], [1.831, 1.111, 10.236], [3.25, 7.357, 14.879], [10.34, 3.855, 15.597], [10.115, 7.908, 11.653], [7.127, 7.174, 14.019], [1.115, 7.357, 16.7]]}, "structure_after_r2SCAN": {"cell_angstrom": [10.5, 10.5, 29.0], "elements": "Si O Si O O O O O O Si O O Si O O O Si O O O Si O O O Si O O O O O Si O Si Si Si Si Si Si O O O O O Si Si O O O Si O O Si O Si Si O O Si O Si O O O O Si O O O O O Si O O Hf O O O O O O O O Hf Hf O Hf O O Hf O O O O O O O O O Hf Hf Hf Hf Hf Hf Hf O Hf O O O O O Hf Hf Hf Hf O O O Hf O O O Hf O O O Hf O O O O O Hf Hf O O O O Hf O Hf O O Ba Ba O O O Mg Mg O Mg O Ba O Ba O Mg O", "tags": "0010100110000100011111110000010100001110001101101101011001100100011011102112212211121121212121122212121112211112112122112222112222121221121212211111111111111111", "positions_angstrom": [[4.132, 8.754, 5.956], [2.688, 8.373, 5.254], [1.753, 7.09, 15.111], [7.721, 10.191, 6.317], [9.738, 5.458, 10.778], [3.812, 10.216, 6.564], [1.936, 1.716, 6.074], [5.967, 4.56, 10.734], [4.209, 10.198, 10.876], [5.612, 3.394, 6.668], [0.353, 2.418, 8.164], [10.269, 0.332, 6.67], [8.254, 7.881, 8.491], [9.424, 2.868, 10.34], [8.756, 3.938, 7.926], [3.432, 5.638, 8.374], [9.342, 2.672, 8.758], [1.393, 10.042, 15.505], [3.244, 4.926, 12.366], [5.736, 5.932, 13.579], [0.746, 8.59, 12.581], [4.686, 7.705, 11.785], [6.862, 10.5, 11.825], [1.952, 5.998, 10.252], [0.407, 1.832, 6.626], [3.043, 1.366, 8.344], [9.001, 9.326, 8.474], [4.945, 4.82, 6.244], [0.233, 7.231, 5.575], [1.872, 5.485, 14.923], [9.237, 6.753, 6.014], [3.284, 8.152, 9.62], [8.638, 3.799, 6.299], [2.546, 6.866, 8.999], [3.883, 5.871, 6.819], [1.753, 7.31, 6.101], [9.018, 6.843, 11.211], [6.511, 10.518, 13.481], [5.473, 1.993, 10.578], [9.83, 2.774, 5.798], [2.514, 5.866, 5.924], [5.71, 3.415, 8.272], [3.54, 3.662, 10.105], [0.066, 10.397, 14.694], [7.04, 8.724, 6.098], [0.21, 10.047, 13.083], [0.828, 7.644, 13.881], [8.46, 1.379, 8.28], [2.532, 4.63, 10.97], [5.073, 0.858, 13.085], [4.424, 7.41, 6.844], [7.95, 6.32, 16.694], [5.634, 8.903, 5.294], [3.644, 8.651, 11.117], [10.062, 3.992, 11.394], [9.16, 6.843, 7.637], [8.917, 5.226, 5.586], [5.187, 3.473, 9.853], [8.072, 7.357, 9.97], [3.354, 1.25, 6.775], [6.888, 8.104, 7.62], [6.331, 6.37, 16.906], [7.098, 3.296, 6.002], [4.581, 2.198, 6.264], [8.854, 0.055, 7.43], [6.489, 9.065, 14.13], [6.727, 10.542, 17.178], [1.863, 7.658, 7.721], [10.019, 1.391, 14.968], [2.167, 8.886, 11.835], [5.387, 0.652, 11.464], [8.114, 7.74, 5.351], [9.163, 1.691, 23.576], [8.332, 3.436, 18.794], [0.084, 7.638, 19.09], [6.354, 1.688, 23.626], [9.164, 5.193, 23.573], [0.82, 4.977, 17.955], [1.424, 3.44, 21.814], [3.92, 8.689, 23.577], [5.232, 5.298, 19.644], [10.313, 2.51, 19.299], [4.507, 7.127, 19.672], [10.458, 10.438, 23.202], [8.329, 6.146, 15.166], [4.819, 3.068, 19.743], [3.914, 1.696, 23.572], [2.436, 5.374, 19.981], [7.792, 1.69, 22.103], [2.832, 1.881, 19.993], [3.955, 6.939, 21.617], [7.87, 8.682, 19.985], [9.17, 8.691, 23.576], [8.106, 5.16, 20.047], [7.954, 1.527, 19.892], [3.911, 5.193, 23.577], [6.353, 5.189, 23.627], [3.949, 3.446, 21.617], [8.34, 0.78, 16.167], [5.208, 6.94, 23.203], [10.107, 0.568, 19.62], [2.543, 5.191, 22.101], [1.654, 3.331, 18.708], [1.691, 6.606, 18.523], [8.786, 6.962, 19.392], [6.674, 3.44, 21.813], [10.461, 6.94, 23.198], [8.635, 5.214, 17.674], [9.188, 10.388, 18.058], [1.329, 10.549, 18.846], [2.806, 8.416, 19.889], [9.2, 3.439, 21.619], [5.024, 4.911, 17.417], [3.876, 5.585, 14.134], [7.791, 5.19, 22.102], [6.849, 10.357, 19.096], [9.203, 10.438, 21.619], [1.105, 5.19, 23.624], [1.187, 3.711, 11.219], [3.455, 10.401, 19.363], [1.104, 1.689, 23.63], [6.36, 8.691, 23.628], [6.678, 10.439, 21.811], [5.204, 3.44, 23.2], [8.545, 2.555, 17.012], [5.298, 8.943, 19.198], [6.679, 6.941, 21.816], [5.211, 10.438, 23.201], [1.428, 10.44, 21.814], [3.954, 10.437, 21.62], [8.457, 7.681, 17.454], [9.204, 6.941, 21.616], [5.292, 1.112, 19.572], [2.547, 8.691, 22.103], [2.54, 1.69, 22.103], [1.502, 2.501, 17.029], [6.332, 3.482, 18.348], [1.43, 6.942, 21.809], [3.688, 3.588, 18.244], [10.454, 3.439, 23.203], [3.651, 10.556, 17.488], [7.796, 8.69, 22.104], [1.111, 8.688, 23.626], [9.345, 9.549, 15.433], [6.996, 3.609, 13.262], [4.918, 8.827, 16.261], [7.883, 6.613, 12.295], [3.732, 6.611, 17.848], [7.285, 1.083, 14.422], [10.131, 8.719, 17.081], [5.969, 6.313, 11.603], [9.485, 3.76, 12.837], [1.933, 0.667, 16.916], [4.572, 4.419, 15.572], [1.884, 1.179, 10.288], [3.323, 7.455, 14.777], [10.399, 3.95, 15.47], [10.168, 7.948, 11.546], [7.222, 7.23, 13.976], [1.193, 7.48, 16.591]]}, "run_times": ["melt and quench of 2 cells with the learned potential PET-MAD, 64 runs (160 atoms): 2,010 to 4,848 s each on 4 vCPUs (AMD EPYC, Intel Xeon).", "r²SCAN relaxation, 128 runs (160 atoms): 110 to 1,041 s each on 16 vCPUs (AMD EPYC, Intel Xeon).", "HSE06 single point, 4 runs (160 atoms): 398 to 559 s each on 16 vCPUs (AMD EPYC)."]}